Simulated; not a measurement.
{"formula": "C4H6ClLiN2", "space_group": "Pca2_1", "property": "infrared spectrum", "method": {"name": "r²SCAN+rVV10, from the harmonic vibrations at Γ and the Born charges, with the response to a field in r²SCAN", "program": "dft", "known_error": "In our tests of r²SCAN on 200 measured infrared and Raman lines of 41 crystals, half of the frequencies were within 1.6% and nine in ten within 7%, soft ones worst, but no intensity was compared with a measurement."}, "notes": ["By symmetry, the optical modes are 42A2, seen in Raman spectra alone; and 41A1 + 41B1 + 41B2, seen in both Raman and infrared spectra.", "Only a few kinds of bond are examined in naming a mode's motion, so it may also stretch others.", "The lines are at their harmonic, transverse frequencies. Stability away from Γ wasn't calculated. Intensities are areas, averaged over directions and for a mole of the formula as it's written. A relative one has the largest as 100, and is null where symmetry forbids the line. Brackets give the direction of the field that is absorbed. Only the main shares of the kinetic energy are given.", "Harmonic stretches of bonds to H lie several per cent above the real ones.", "The remaining notes are on the crystal's structure and ground state.", "The gap in r²SCAN+rVV10 is typically 20 to 30% too narrow, by our tests."], "caution": "Some of these results are doubtful; see the notes after them.", "structure": {"cell": {"a": 7.314, "b": 12.558, "c": 7.405}, "sites": [["Li", "4a", 0.0927, 0.2463, 0], ["C", "4a", 0.0432, 0.8801, 0.0411], ["C", "4a", 0.0481, 0.9942, 0.0242], ["C", "4a", 0.0826, 0.5476, 0.0289], ["C", "4a", 0.2288, 0.6219, -0.0008], ["N", "4a", 0.0535, 0.0856, 1.0103], ["N", "4a", 0.1517, 0.6804, 0.4777], ["H", "4a", -0.0303, 0.5884, 0.097], ["H", "4a", 0.0009, 0.8435, 0.9137], ["H", "4a", 0.0552, 0.1436, 0.6446], ["H", "4a", 0.0343, 0.5173, 0.8995], ["H", "4a", 0.1321, 0.4806, 0.1101], ["H", "4a", 0.1786, 0.8507, 0.0776], ["Cl", "4a", 0.22, 0.3035, 0.2688]], "relaxed_in": "r²SCAN+rVV10", "starting_structure": "a measured one from the Crystallography Open Database"}, "values": {"infrared_active_lines": 123, "strongest_line_cm-1": 2326, "its_intensity_km_per_mol": 227, "total_intensity_km_per_mol": 1798, "highest_polar_longitudinal_frequency_cm-1": 3127, "lines": [{"frequency_cm-1": 18, "symmetry": "B2 (∥ b)", "relative_intensity": 0, "raman_active": true, "kinetic_energy": "N 44%, Cl 31%"}, {"frequency_cm-1": 36, "symmetry": "A2", "relative_intensity": null, "raman_active": true, "kinetic_energy": "C 43%, N 42%", "motion": "shifts C₂H₃N groups"}, {"frequency_cm-1": 38, "symmetry": "A1 (∥ c)", "relative_intensity": 3, "raman_active": true, "kinetic_energy": "Cl 31%, C 28%, N 25%"}, {"frequency_cm-1": 48, "symmetry": "B1 (∥ a)", "relative_intensity": 0, "raman_active": true, "kinetic_energy": "Cl 37%, C 29%, N 28%"}, {"frequency_cm-1": 52, "symmetry": "B2 (∥ b)", "relative_intensity": 0, "raman_active": true, "kinetic_energy": "N 40%, C 31%, Cl 20%"}, {"frequency_cm-1": 53, "symmetry": "A2", "relative_intensity": null, "raman_active": true, "kinetic_energy": "Cl 39%, C 35%"}, {"frequency_cm-1": 54, "symmetry": "B2 (∥ b)", "relative_intensity": 0, "raman_active": true, "kinetic_energy": "Cl 45%, C 34%"}, {"frequency_cm-1": 57, "symmetry": "A1 (∥ c)", "relative_intensity": 0, "raman_active": true, "kinetic_energy": "C 58%, H 16%", "motion": "shifts C₂H₃N groups"}, {"frequency_cm-1": 60, "symmetry": "A2", "relative_intensity": null, "raman_active": true, "kinetic_energy": "C 59%, N 18%", "motion": "shifts C₂H₃N groups"}, {"frequency_cm-1": 64, "symmetry": "A1 (∥ c)", "relative_intensity": 0, "raman_active": true, "kinetic_energy": "C 52%, N 32%", "motion": "shifts C₂H₃N groups"}, {"frequency_cm-1": 66, "symmetry": "A2", "relative_intensity": null, "raman_active": true, "kinetic_energy": "C 47%, N 20%, H 16%"}, {"frequency_cm-1": 74, "symmetry": "A2", "relative_intensity": null, "raman_active": true, "kinetic_energy": "Cl 34%, C 30%, N 25%"}, {"frequency_cm-1": 76, "symmetry": "B1 (∥ a)", "relative_intensity": 0, "raman_active": true, "kinetic_energy": "C 41%, H 26%, Cl 22%"}, {"frequency_cm-1": 77, "symmetry": "A1 (∥ c)", "relative_intensity": 0, "raman_active": true, "kinetic_energy": "Cl 36%, C 33%, H 18%"}, {"frequency_cm-1": 80, "symmetry": "A2", "relative_intensity": null, "raman_active": true, "kinetic_energy": "C 38%, H 24%, N 22%"}, {"frequency_cm-1": 83, "symmetry": "B1 (∥ a)", "relative_intensity": 2, "raman_active": true, "kinetic_energy": "C 67%, H 15%", "motion": "shifts C₂H₃N groups"}, {"frequency_cm-1": 84, "symmetry": "B2 (∥ b)", "relative_intensity": 0, "raman_active": true, "kinetic_energy": "N 44%, C 34%", "motion": "shifts C₂H₃N groups"}, {"frequency_cm-1": 88, "symmetry": "B2 (∥ b)", "relative_intensity": 0, "raman_active": true, "kinetic_energy": "C 47%, N 21%, H 17%"}, {"frequency_cm-1": 88, "symmetry": "B1 (∥ a)", "relative_intensity": 1, "raman_active": true, "kinetic_energy": "C 44%, N 44%", "motion": "shifts C₂H₃N groups"}, {"frequency_cm-1": 90, "symmetry": "A1 (∥ c)", "relative_intensity": 3, "raman_active": true, "kinetic_energy": "C 31%, N 28%, Cl 20%"}, {"frequency_cm-1": 94, "symmetry": "A2", "relative_intensity": null, "raman_active": true, "kinetic_energy": "C 54%, N 25%, H 19%", "motion": "shifts C₂H₃N groups"}, {"frequency_cm-1": 95, "symmetry": "A1 (∥ c)", "relative_intensity": 0, "raman_active": true, "kinetic_energy": "H 45%, C 30%, N 19%", "motion": "turns C₂H₃N groups"}, {"frequency_cm-1": 95, "symmetry": "B1 (∥ a)", "relative_intensity": 0, "raman_active": true, "kinetic_energy": "N 36%, C 30%, Cl 23%"}, {"frequency_cm-1": 101, "symmetry": "B2 (∥ b)", "relative_intensity": 1, "raman_active": true, "kinetic_energy": "C 64%, H 19%"}, {"frequency_cm-1": 103, "symmetry": "A1 (∥ c)", "relative_intensity": 0, "raman_active": true, "kinetic_energy": "C 48%, N 33%", "motion": "shifts C₂H₃N groups"}, {"frequency_cm-1": 103, "symmetry": "B1 (∥ a)", "relative_intensity": 3, "raman_active": true, "kinetic_energy": "C 45%, N 39%", "motion": "shifts C₂H₃N groups"}, {"frequency_cm-1": 112, "symmetry": "A2", "relative_intensity": null, "raman_active": true, "kinetic_energy": "N 40%, C 35%, H 17%", "motion": "turns C₂H₃N groups"}, {"frequency_cm-1": 113, "symmetry": "A1 (∥ c)", "relative_intensity": 4, "raman_active": true, "kinetic_energy": "Cl 29%, C 26%, H 24%", "motion": "turns C₂H₃N groups"}, {"frequency_cm-1": 113, "symmetry": "A2", "relative_intensity": null, "raman_active": true, "kinetic_energy": "H 41%, N 24%, Cl 18%", "motion": "turns C₂H₃N groups"}, {"frequency_cm-1": 113, "symmetry": "B2 (∥ b)", "relative_intensity": 2, "raman_active": true, "kinetic_energy": "C 40%, Cl 22%, H 20%"}, {"frequency_cm-1": 115, "symmetry": "B1 (∥ a)", "relative_intensity": 0, "raman_active": true, "kinetic_energy": "N 38%, C 33%", "motion": "turns C₂H₃N groups"}, {"frequency_cm-1": 121, "symmetry": "B2 (∥ b)", "relative_intensity": 0, "raman_active": true, "kinetic_energy": "N 39%, C 34%", "motion": "turns C₂H₃N groups"}, {"frequency_cm-1": 124, "symmetry": "B1 (∥ a)", "relative_intensity": 0, "raman_active": true, "kinetic_energy": "C 37%, N 32%, Cl 15%"}, {"frequency_cm-1": 124, "symmetry": "A2", "relative_intensity": null, "raman_active": true, "kinetic_energy": "N 37%, Cl 28%, C 19%", "motion": "turns C₂H₃N groups"}, {"frequency_cm-1": 134, "symmetry": "A1 (∥ c)", "relative_intensity": 0, "raman_active": true, "kinetic_energy": "N 27%, H 26%, Cl 25%"}, {"frequency_cm-1": 135, "symmetry": "B2 (∥ b)", "relative_intensity": 1, "raman_active": true, "kinetic_energy": "H 34%, C 22%, N 21%"}, {"frequency_cm-1": 135, "symmetry": "B1 (∥ a)", "relative_intensity": 0, "raman_active": true, "kinetic_energy": "N 48%, Cl 24%, C 20%"}, {"frequency_cm-1": 135, "symmetry": "A2", "relative_intensity": null, "raman_active": true, "kinetic_energy": "Cl 38%, C 24%, H 21%"}, {"frequency_cm-1": 135, "symmetry": "A1 (∥ c)", "relative_intensity": 0, "raman_active": true, "kinetic_energy": "N 36%, Cl 30%, C 19%"}, {"frequency_cm-1": 140, "symmetry": "B2 (∥ b)", "relative_intensity": 0, "raman_active": true, "kinetic_energy": "N 41%, C 40%", "motion": "shifts C₂H₃N groups"}, {"frequency_cm-1": 141, "symmetry": "A1 (∥ c)", "relative_intensity": 7, "raman_active": true, "kinetic_energy": "N 33%, H 33%, C 22%", "motion": "turns C₂H₃N groups"}, {"frequency_cm-1": 142, "symmetry": "B1 (∥ a)", "relative_intensity": 1, "raman_active": true, "kinetic_energy": "H 80%, C 15%", "motion": "turns C₂H₃N groups"}, {"frequency_cm-1": 148, "symmetry": "A1 (∥ c)", "relative_intensity": 3, "raman_active": true, "kinetic_energy": "C 37%, N 35%, Cl 15%", "motion": "shifts C₂H₃N groups"}, {"frequency_cm-1": 150, "symmetry": "A2", "relative_intensity": null, "raman_active": true, "kinetic_energy": "H 35%, N 30%, C 26%", "motion": "turns C₂H₃N groups"}, {"frequency_cm-1": 151, "symmetry": "B1 (∥ a)", "relative_intensity": 14, "raman_active": true, "kinetic_energy": "N 38%, C 34%"}, {"frequency_cm-1": 151, "symmetry": "A2", "relative_intensity": null, "raman_active": true, "kinetic_energy": "N 40%, C 27%, H 22%"}, {"frequency_cm-1": 152, "symmetry": "B2 (∥ b)", "relative_intensity": 0, "raman_active": true, "kinetic_energy": "C 47%, N 29%, H 20%", "motion": "shifts C₂H₃N groups"}, {"frequency_cm-1": 156, "symmetry": "A1 (∥ c)", "relative_intensity": 0, "raman_active": true, "kinetic_energy": "H 32%, Cl 26%, C 25%"}, {"frequency_cm-1": 156, "symmetry": "B1 (∥ a)", "relative_intensity": 6, "raman_active": true, "kinetic_energy": "C 47%, Cl 24%, H 19%"}, {"frequency_cm-1": 161, "symmetry": "B2 (∥ b)", "relative_intensity": 17, "raman_active": true, "kinetic_energy": "H 32%, C 24%, N 24%"}, {"frequency_cm-1": 167, "symmetry": "B2 (∥ b)", "relative_intensity": 8, "raman_active": true, "kinetic_energy": "Cl 35%, C 27%, H 24%"}, {"frequency_cm-1": 174, "symmetry": "A1 (∥ c)", "relative_intensity": 0, "raman_active": true, "kinetic_energy": "H 39%, C 32%, N 23%", "motion": "turns C₂H₃N groups"}, {"frequency_cm-1": 184, "symmetry": "A2", "relative_intensity": null, "raman_active": true, "kinetic_energy": "H 57%, C 34%", "motion": "turns C₂H₃N groups"}, {"frequency_cm-1": 202, "symmetry": "B1 (∥ a)", "relative_intensity": 0, "raman_active": true, "kinetic_energy": "H 74%", "motion": "turns C₂H₃N groups"}, {"frequency_cm-1": 208, "symmetry": "B1 (∥ a)", "relative_intensity": 0, "raman_active": true, "kinetic_energy": "Cl 54%, H 18%"}, {"frequency_cm-1": 211, "symmetry": "A2", "relative_intensity": null, "raman_active": true, "kinetic_energy": "Cl 66%"}, {"frequency_cm-1": 221, "symmetry": "B2 (∥ b)", "relative_intensity": 2, "raman_active": true, "kinetic_energy": "H 89%", "motion": "turns C₂H₃N groups"}, {"frequency_cm-1": 383, "symmetry": "A1 (∥ c)", "relative_intensity": 63, "raman_active": true, "kinetic_energy": "Li 71%"}, {"frequency_cm-1": 385, "symmetry": "B2 (∥ b)", "relative_intensity": 0, "raman_active": true, "kinetic_energy": "Li 75%"}, {"frequency_cm-1": 388, "symmetry": "B1 (∥ a)", "relative_intensity": 5, "raman_active": true, "kinetic_energy": "Li 64%, C 20%"}, {"frequency_cm-1": 390, "symmetry": "A2", "relative_intensity": null, "raman_active": true, "kinetic_energy": "Li 70%, C 18%"}, {"frequency_cm-1": 398, "symmetry": "B1 (∥ a)", "relative_intensity": 20, "raman_active": true, "kinetic_energy": "Li 39%, C 34%"}, {"frequency_cm-1": 398, "symmetry": "A1 (∥ c)", "relative_intensity": 2, "raman_active": true, "kinetic_energy": "C 40%, Li 33%", "motion": "bends C₂H₃N groups"}, {"frequency_cm-1": 401, "symmetry": "B2 (∥ b)", "relative_intensity": 15, "raman_active": true, "kinetic_energy": "Li 54%, C 29%"}, {"frequency_cm-1": 402, "symmetry": "A2", "relative_intensity": null, "raman_active": true, "kinetic_energy": "Li 37%, C 36%", "motion": "bends C₂H₃N groups"}, {"frequency_cm-1": 405, "symmetry": "B2 (∥ b)", "relative_intensity": 7, "raman_active": true, "kinetic_energy": "C 49%, N 20%, H 20%", "motion": "bends C₂H₃N groups"}, {"frequency_cm-1": 406, "symmetry": "A2", "relative_intensity": null, "raman_active": true, "kinetic_energy": "C 43%, Li 23%, N 17%", "motion": "bends C₂H₃N groups"}, {"frequency_cm-1": 409, "symmetry": "A1 (∥ c)", "relative_intensity": 0, "raman_active": true, "kinetic_energy": "C 55%, N 22%, H 21%", "motion": "bends C₂H₃N groups"}, {"frequency_cm-1": 411, "symmetry": "B1 (∥ a)", "relative_intensity": 0, "raman_active": true, "kinetic_energy": "C 53%, H 21%, N 21%", "motion": "bends C₂H₃N groups"}, {"frequency_cm-1": 411, "symmetry": "B2 (∥ b)", "relative_intensity": 0, "raman_active": true, "kinetic_energy": "C 48%, N 21%, H 19%", "motion": "bends C₂H₃N groups"}, {"frequency_cm-1": 411, "symmetry": "A1 (∥ c)", "relative_intensity": 23, "raman_active": true, "kinetic_energy": "C 42%, Li 20%, N 19%", "motion": "bends C₂H₃N groups"}, {"frequency_cm-1": 414, "symmetry": "B2 (∥ b)", "relative_intensity": 0, "raman_active": true, "kinetic_energy": "C 54%, N 23%, H 21%", "motion": "bends C₂H₃N groups"}, {"frequency_cm-1": 414, "symmetry": "A2", "relative_intensity": null, "raman_active": true, "kinetic_energy": "C 52%, N 21%, H 20%", "motion": "bends C₂H₃N groups"}, {"frequency_cm-1": 415, "symmetry": "B1 (∥ a)", "relative_intensity": 12, "raman_active": true, "kinetic_energy": "C 37%, Li 33%", "motion": "bends C₂H₃N groups"}, {"frequency_cm-1": 416, "symmetry": "A2", "relative_intensity": null, "raman_active": true, "kinetic_energy": "Li 45%, C 27%, N 15%"}, {"frequency_cm-1": 420, "symmetry": "A1 (∥ c)", "relative_intensity": 2, "raman_active": true, "kinetic_energy": "C 47%, Li 19%, N 17%", "motion": "bends C₂H₃N groups"}, {"frequency_cm-1": 421, "symmetry": "B1 (∥ a)", "relative_intensity": 11, "raman_active": true, "kinetic_energy": "Li 54%, C 26%"}, {"frequency_cm-1": 422, "symmetry": "A2", "relative_intensity": null, "raman_active": true, "kinetic_energy": "Li 62%, C 21%"}, {"frequency_cm-1": 423, "symmetry": "B2 (∥ b)", "relative_intensity": 50, "raman_active": true, "kinetic_energy": "Li 65%, C 20%"}, {"frequency_cm-1": 424, "symmetry": "B1 (∥ a)", "relative_intensity": 7, "raman_active": true, "kinetic_energy": "Li 56%, C 22%"}, {"frequency_cm-1": 428, "symmetry": "B1 (∥ a)", "relative_intensity": 20, "raman_active": true, "kinetic_energy": "C 42%, Li 22%, N 19%", "motion": "bends C₂H₃N groups"}, {"frequency_cm-1": 428, "symmetry": "A2", "relative_intensity": null, "raman_active": true, "kinetic_energy": "C 36%, Li 29%, N 20%", "motion": "bends C₂H₃N groups"}, {"frequency_cm-1": 433, "symmetry": "A1 (∥ c)", "relative_intensity": 0, "raman_active": true, "kinetic_energy": "Li 38%, C 32%, N 17%", "motion": "bends C₂H₃N groups"}, {"frequency_cm-1": 434, "symmetry": "B2 (∥ b)", "relative_intensity": 0, "raman_active": true, "kinetic_energy": "Li 49%, C 24%, N 17%"}, {"frequency_cm-1": 444, "symmetry": "A1 (∥ c)", "relative_intensity": 0, "raman_active": true, "kinetic_energy": "Li 82%"}, {"frequency_cm-1": 959, "symmetry": "A2", "relative_intensity": null, "raman_active": true, "kinetic_energy": "C 57%, N 28%", "motion": "stretches C–C"}, {"frequency_cm-1": 959, "symmetry": "B1 (∥ a)", "relative_intensity": 0, "raman_active": true, "kinetic_energy": "C 57%, N 28%", "motion": "stretches C–C"}, {"frequency_cm-1": 959, "symmetry": "A1 (∥ c)", "relative_intensity": 0, "raman_active": true, "kinetic_energy": "C 57%, N 28%", "motion": "stretches C–C"}, {"frequency_cm-1": 961, "symmetry": "B2 (∥ b)", "relative_intensity": 4, "raman_active": true, "kinetic_energy": "C 57%, N 29%", "motion": "stretches C–C"}, {"frequency_cm-1": 965, "symmetry": "A2", "relative_intensity": null, "raman_active": true, "kinetic_energy": "C 57%, N 28%", "motion": "stretches C–C"}, {"frequency_cm-1": 965, "symmetry": "A1 (∥ c)", "relative_intensity": 0, "raman_active": true, "kinetic_energy": "C 56%, N 28%", "motion": "stretches C–C"}, {"frequency_cm-1": 966, "symmetry": "B2 (∥ b)", "relative_intensity": 1, "raman_active": true, "kinetic_energy": "C 57%, N 28%", "motion": "stretches C–C"}, {"frequency_cm-1": 966, "symmetry": "B1 (∥ a)", "relative_intensity": 0, "raman_active": true, "kinetic_energy": "C 57%, N 28%", "motion": "stretches C–C"}, {"frequency_cm-1": 1023, "symmetry": "A1 (∥ c)", "relative_intensity": 0, "raman_active": true, "kinetic_energy": "H 64%, C 36%", "motion": "bends C₂H₃N groups"}, {"frequency_cm-1": 1023, "symmetry": "B2 (∥ b)", "relative_intensity": 0, "raman_active": true, "kinetic_energy": "H 64%, C 35%", "motion": "bends C₂H₃N groups"}, {"frequency_cm-1": 1026, "symmetry": "A2", "relative_intensity": null, "raman_active": true, "kinetic_energy": "H 64%, C 35%", "motion": "bends C₂H₃N groups"}, {"frequency_cm-1": 1027, "symmetry": "B1 (∥ a)", "relative_intensity": 0, "raman_active": true, "kinetic_energy": "H 64%, C 35%", "motion": "bends C₂H₃N groups"}, {"frequency_cm-1": 1042, "symmetry": "B2 (∥ b)", "relative_intensity": 0, "raman_active": true, "kinetic_energy": "H 65%, C 34%", "motion": "bends C₂H₃N groups"}, {"frequency_cm-1": 1044, "symmetry": "B1 (∥ a)", "relative_intensity": 1, "raman_active": true, "kinetic_energy": "H 65%, C 34%", "motion": "bends C₂H₃N groups"}, {"frequency_cm-1": 1046, "symmetry": "A1 (∥ c)", "relative_intensity": 0, "raman_active": true, "kinetic_energy": "H 65%, C 34%", "motion": "bends C₂H₃N groups"}, {"frequency_cm-1": 1046, "symmetry": "B1 (∥ a)", "relative_intensity": 1, "raman_active": true, "kinetic_energy": "H 65%, C 34%", "motion": "bends C₂H₃N groups"}, {"frequency_cm-1": 1046, "symmetry": "A2", "relative_intensity": null, "raman_active": true, "kinetic_energy": "H 65%, C 34%", "motion": "bends C₂H₃N groups"}, {"frequency_cm-1": 1047, "symmetry": "B2 (∥ b)", "relative_intensity": 0, "raman_active": true, "kinetic_energy": "H 65%, C 34%", "motion": "bends C₂H₃N groups"}, {"frequency_cm-1": 1051, "symmetry": "A1 (∥ c)", "relative_intensity": 2, "raman_active": true, "kinetic_energy": "H 66%, C 34%", "motion": "bends C₂H₃N groups"}, {"frequency_cm-1": 1052, "symmetry": "A2", "relative_intensity": null, "raman_active": true, "kinetic_energy": "H 66%, C 33%", "motion": "bends C₂H₃N groups"}, {"frequency_cm-1": 1054, "symmetry": "B2 (∥ b)", "relative_intensity": 1, "raman_active": true, "kinetic_energy": "H 66%, C 34%", "motion": "bends C₂H₃N groups"}, {"frequency_cm-1": 1057, "symmetry": "B1 (∥ a)", "relative_intensity": 2, "raman_active": true, "kinetic_energy": "H 67%, C 33%", "motion": "bends C₂H₃N groups"}, {"frequency_cm-1": 1064, "symmetry": "A2", "relative_intensity": null, "raman_active": true, "kinetic_energy": "H 66%, C 33%", "motion": "bends C₂H₃N groups"}, {"frequency_cm-1": 1066, "symmetry": "A1 (∥ c)", "relative_intensity": 0, "raman_active": true, "kinetic_energy": "H 67%, C 32%", "motion": "bends C₂H₃N groups"}, {"frequency_cm-1": 1382, "symmetry": "A2", "relative_intensity": null, "raman_active": true, "kinetic_energy": "H 81%, C 19%", "motion": "bends C₂H₃N groups"}, {"frequency_cm-1": 1382, "symmetry": "B1 (∥ a)", "relative_intensity": 4, "raman_active": true, "kinetic_energy": "H 81%, C 19%", "motion": "bends C₂H₃N groups"}, {"frequency_cm-1": 1389, "symmetry": "A1 (∥ c)", "relative_intensity": 0, "raman_active": true, "kinetic_energy": "H 80%, C 19%", "motion": "bends C₂H₃N groups"}, {"frequency_cm-1": 1390, "symmetry": "B2 (∥ b)", "relative_intensity": 36, "raman_active": true, "kinetic_energy": "H 81%, C 19%", "motion": "bends C₂H₃N groups"}, {"frequency_cm-1": 1391, "symmetry": "A1 (∥ c)", "relative_intensity": 0, "raman_active": true, "kinetic_energy": "H 81%, C 19%", "motion": "bends C₂H₃N groups"}, {"frequency_cm-1": 1392, "symmetry": "A2", "relative_intensity": null, "raman_active": true, "kinetic_energy": "H 81%, C 19%", "motion": "bends C₂H₃N groups"}, {"frequency_cm-1": 1398, "symmetry": "B1 (∥ a)", "relative_intensity": 1, "raman_active": true, "kinetic_energy": "H 81%, C 19%", "motion": "bends C₂H₃N groups"}, {"frequency_cm-1": 1406, "symmetry": "B2 (∥ b)", "relative_intensity": 2, "raman_active": true, "kinetic_energy": "H 82%, C 18%", "motion": "bends C₂H₃N groups"}, {"frequency_cm-1": 1426, "symmetry": "B2 (∥ b)", "relative_intensity": 9, "raman_active": true, "kinetic_energy": "H 97%", "motion": "bends C₂H₃N groups"}, {"frequency_cm-1": 1429, "symmetry": "B1 (∥ a)", "relative_intensity": 5, "raman_active": true, "kinetic_energy": "H 97%", "motion": "bends C₂H₃N groups"}, {"frequency_cm-1": 1433, "symmetry": "A1 (∥ c)", "relative_intensity": 4, "raman_active": true, "kinetic_energy": "H 97%", "motion": "bends C₂H₃N groups"}, {"frequency_cm-1": 1434, "symmetry": "A1 (∥ c)", "relative_intensity": 0, "raman_active": true, "kinetic_energy": "H 97%", "motion": "bends C₂H₃N groups"}, {"frequency_cm-1": 1435, "symmetry": "B2 (∥ b)", "relative_intensity": 0, "raman_active": true, "kinetic_energy": "H 97%", "motion": "bends C₂H₃N groups"}, {"frequency_cm-1": 1438, "symmetry": "B1 (∥ a)", "relative_intensity": 18, "raman_active": true, "kinetic_energy": "H 97%", "motion": "bends C₂H₃N groups"}, {"frequency_cm-1": 1439, "symmetry": "A2", "relative_intensity": null, "raman_active": true, "kinetic_energy": "H 97%", "motion": "bends C₂H₃N groups"}, {"frequency_cm-1": 1440, "symmetry": "B2 (∥ b)", "relative_intensity": 0, "raman_active": true, "kinetic_energy": "H 97%", "motion": "bends C₂H₃N groups"}, {"frequency_cm-1": 1441, "symmetry": "A1 (∥ c)", "relative_intensity": 6, "raman_active": true, "kinetic_energy": "H 97%", "motion": "bends C₂H₃N groups"}, {"frequency_cm-1": 1442, "symmetry": "A2", "relative_intensity": null, "raman_active": true, "kinetic_energy": "H 97%", "motion": "bends C₂H₃N groups"}, {"frequency_cm-1": 1444, "symmetry": "B2 (∥ b)", "relative_intensity": 0, "raman_active": true, "kinetic_energy": "H 96%", "motion": "bends C₂H₃N groups"}, {"frequency_cm-1": 1445, "symmetry": "B1 (∥ a)", "relative_intensity": 0, "raman_active": true, "kinetic_energy": "H 97%", "motion": "bends C₂H₃N groups"}, {"frequency_cm-1": 1447, "symmetry": "A2", "relative_intensity": null, "raman_active": true, "kinetic_energy": "H 97%", "motion": "bends C₂H₃N groups"}, {"frequency_cm-1": 1448, "symmetry": "B1 (∥ a)", "relative_intensity": 0, "raman_active": true, "kinetic_energy": "H 97%", "motion": "bends C₂H₃N groups"}, {"frequency_cm-1": 1451, "symmetry": "A2", "relative_intensity": null, "raman_active": true, "kinetic_energy": "H 97%", "motion": "bends C₂H₃N groups"}, {"frequency_cm-1": 1454, "symmetry": "A1 (∥ c)", "relative_intensity": 11, "raman_active": true, "kinetic_energy": "H 97%", "motion": "bends C₂H₃N groups"}, {"frequency_cm-1": 2318, "symmetry": "A1 (∥ c)", "relative_intensity": 0, "raman_active": true, "kinetic_energy": "C 61%, N 39%", "motion": "stretches C–N"}, {"frequency_cm-1": 2320, "symmetry": "B1 (∥ a)", "relative_intensity": 1, "raman_active": true, "kinetic_energy": "C 61%, N 39%", "motion": "stretches C–N"}, {"frequency_cm-1": 2320, "symmetry": "A2", "relative_intensity": null, "raman_active": true, "kinetic_energy": "C 61%, N 39%", "motion": "stretches C–N"}, {"frequency_cm-1": 2326, "symmetry": "B2 (∥ b)", "relative_intensity": 100, "raman_active": true, "kinetic_energy": "C 61%, N 38%", "motion": "stretches C–N"}, {"frequency_cm-1": 2327, "symmetry": "B1 (∥ a)", "relative_intensity": 45, "raman_active": true, "kinetic_energy": "C 61%, N 39%", "motion": "stretches C–N"}, {"frequency_cm-1": 2329, "symmetry": "A1 (∥ c)", "relative_intensity": 2, "raman_active": true, "kinetic_energy": "C 61%, N 38%", "motion": "stretches C–N"}, {"frequency_cm-1": 2330, "symmetry": "A2", "relative_intensity": null, "raman_active": true, "kinetic_energy": "C 61%, N 39%", "motion": "stretches C–N"}, {"frequency_cm-1": 2331, "symmetry": "B2 (∥ b)", "relative_intensity": 1, "raman_active": true, "kinetic_energy": "C 61%, N 39%", "motion": "stretches C–N"}, {"frequency_cm-1": 2978, "symmetry": "A2", "relative_intensity": null, "raman_active": true, "kinetic_energy": "H 97%", "motion": "stretches C–H symmetrically"}, {"frequency_cm-1": 2980, "symmetry": "B2 (∥ b)", "relative_intensity": 6, "raman_active": true, "kinetic_energy": "H 97%", "motion": "stretches C–H symmetrically"}, {"frequency_cm-1": 2984, "symmetry": "A1 (∥ c)", "relative_intensity": 18, "raman_active": true, "kinetic_energy": "H 97%", "motion": "stretches C–H symmetrically"}, {"frequency_cm-1": 2986, "symmetry": "B1 (∥ a)", "relative_intensity": 16, "raman_active": true, "kinetic_energy": "H 97%", "motion": "stretches C–H symmetrically"}, {"frequency_cm-1": 3013, "symmetry": "A2", "relative_intensity": null, "raman_active": true, "kinetic_energy": "H 97%", "motion": "stretches C–H symmetrically"}, {"frequency_cm-1": 3013, "symmetry": "B1 (∥ a)", "relative_intensity": 10, "raman_active": true, "kinetic_energy": "H 97%", "motion": "stretches C–H symmetrically"}, {"frequency_cm-1": 3014, "symmetry": "B2 (∥ b)", "relative_intensity": 46, "raman_active": true, "kinetic_energy": "H 97%", "motion": "stretches C–H symmetrically"}, {"frequency_cm-1": 3015, "symmetry": "A1 (∥ c)", "relative_intensity": 0, "raman_active": true, "kinetic_energy": "H 97%", "motion": "stretches C–H symmetrically"}, {"frequency_cm-1": 3051, "symmetry": "B1 (∥ a)", "relative_intensity": 25, "raman_active": true, "kinetic_energy": "H 90%", "motion": "stretches C–H antisymmetrically"}, {"frequency_cm-1": 3051, "symmetry": "A1 (∥ c)", "relative_intensity": 0, "raman_active": true, "kinetic_energy": "H 90%", "motion": "stretches C–H antisymmetrically"}, {"frequency_cm-1": 3057, "symmetry": "A2", "relative_intensity": null, "raman_active": true, "kinetic_energy": "H 91%", "motion": "stretches C–H antisymmetrically"}, {"frequency_cm-1": 3058, "symmetry": "B2 (∥ b)", "relative_intensity": 47, "raman_active": true, "kinetic_energy": "H 91%", "motion": "stretches C–H antisymmetrically"}, {"frequency_cm-1": 3081, "symmetry": "A1 (∥ c)", "relative_intensity": 18, "raman_active": true, "kinetic_energy": "H 91%", "motion": "stretches C–H antisymmetrically"}, {"frequency_cm-1": 3082, "symmetry": "B2 (∥ b)", "relative_intensity": 0, "raman_active": true, "kinetic_energy": "H 91%", "motion": "stretches C–H antisymmetrically"}, {"frequency_cm-1": 3083, "symmetry": "A2", "relative_intensity": null, "raman_active": true, "kinetic_energy": "H 91%", "motion": "stretches C–H antisymmetrically"}, {"frequency_cm-1": 3084, "symmetry": "B1 (∥ a)", "relative_intensity": 0, "raman_active": true, "kinetic_energy": "H 91%", "motion": "stretches C–H antisymmetrically"}, {"frequency_cm-1": 3115, "symmetry": "A1 (∥ c)", "relative_intensity": 0, "raman_active": true, "kinetic_energy": "H 91%", "motion": "stretches C–H antisymmetrically"}, {"frequency_cm-1": 3115, "symmetry": "B1 (∥ a)", "relative_intensity": 10, "raman_active": true, "kinetic_energy": "H 91%", "motion": "stretches C–H antisymmetrically"}, {"frequency_cm-1": 3115, "symmetry": "B2 (∥ b)", "relative_intensity": 0, "raman_active": true, "kinetic_energy": "H 91%", "motion": "stretches C–H antisymmetrically"}, {"frequency_cm-1": 3115, "symmetry": "A2", "relative_intensity": null, "raman_active": true, "kinetic_energy": "H 91%", "motion": "stretches C–H antisymmetrically"}, {"frequency_cm-1": 3124, "symmetry": "B2 (∥ b)", "relative_intensity": 0, "raman_active": true, "kinetic_energy": "H 92%", "motion": "stretches C–H antisymmetrically"}, {"frequency_cm-1": 3125, "symmetry": "B1 (∥ a)", "relative_intensity": 0, "raman_active": true, "kinetic_energy": "H 92%", "motion": "stretches C–H antisymmetrically"}, {"frequency_cm-1": 3127, "symmetry": "A2", "relative_intensity": null, "raman_active": true, "kinetic_energy": "H 92%", "motion": "stretches C–H antisymmetrically"}, {"frequency_cm-1": 3127, "symmetry": "A1 (∥ c)", "relative_intensity": 5, "raman_active": true, "kinetic_energy": "H 91%", "motion": "stretches C–H antisymmetrically"}]}, "ground_state": {"method": "r²SCAN+rVV10", "program": "dft", "energy_above_hull_meV_per_atom": 210, "magnetic_order": "none"}, "notes_on_the_results": {"notes": ["The Born charges, as means over directions and each element's atoms, are 1.07 for Li, 0.11 for C, −0.68 for N, 0.17 for H and −1.16 for Cl. A line's dipole needn't follow from the mean Born charges, since their principal values run from −0.54 to 1.07 for C and from −1.07 to −0.45 for N.", "The polar mode at 38 cm⁻¹ is so soft that a small error in the forces would move it far.", "The lowest vibration at Γ, at 18 cm⁻¹, is too near zero to tell whether the crystal would distort.", "The remaining notes are on the crystal's structure and ground state.", "Its volume ends 8% smaller than in the measured structure from which it began. The calculation leaves out thermal and zero-point expansion."]}, "run_times": {"this_property": ["r²SCAN+rVV10 finite-difference Γ-point phonons with their ground state (56 atoms, 18 k-points): 6.9 min on 16 vCPUs (AMD EPYC).", "r²SCAN DFPT permittivity and Born charges with their ground state (56 atoms, 18 k-points, further k-points of its own for the field's response): 45 s on 16 vCPUs (Intel Xeon).", "Together these used 2.0 vCPU-hours."]}}